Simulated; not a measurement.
{"formula": "BaAl2Sb2O7", "space_group": "R32", "property": "Seebeck coefficient against doping and temperature", "of": {"carriers": "holes"}, "method": {"name": "Boltzmann equation at a constant relaxation time, on HSE06's bands with spin–orbit coupling, as our own script fitted them to its levels and r²SCAN's", "program": "The DFT code and BoltzTraP2 26.3.1", "known_error": "In our only tests with gaps over 1 eV in r²SCAN, on three oxides and TiCoSb, whose gaps reach 2.2 eV, it fell short of all 14 measured coefficients, typically by a third. Our checks add no k-points between the lines that a note describes, so a value can occasionally be off by several times what they show, above all where many bands cross near an edge, as in a supercell."}, "notes": ["Each mass is that of one parabolic band with as many holes and the same conductivity or Seebeck coefficient.", "The values without an axis are for grains of all orientations side by side.", "While one sign of carrier conducts, the coefficient depends on how the relaxation time changes with energy, and not on its length. The second set of values has scattering in proportion to the density of states, which in doped crystals missed measurements by more, nearly always falling short, and sometimes had the wrong sign.", "Doping only moves the Fermi level in the static crystal's bands, which is crude at 10²¹ per cm³. Phonon drag and polarons are left out, and whether the crystal can be so doped or so heated isn't calculated.", "The remaining notes are on the crystal's structure and ground state.", "The gap in r²SCAN is typically 20 to 30% too narrow, by our tests."], "caution": "Some of these results are doubtful; see the notes after them.", "structure": {"cell": {"a": 5.461, "c": 24.014}, "sites": [["Ba", "3a", 0, 0, 0], ["Al", "6c", 0, 0, 0.4286], ["Sb", "6c", 0, 0, 0.2205], ["O", "3b", 0, 0, 0.5], ["O", "18f", -0.0001, 0.5899, 0.0691]], "relaxed_in": "r²SCAN", "starting_structure": "a calculated one from the Materials Project"}, "values": {"net_doping_per_cm3": [1e+18, 1e+19, 1e+20, 1e+21], "seebeck_coefficient_microvolt_per_K": {"300 K": [588, 391, 203, 72], "600 K": [694, 496, 301, 131], "900 K": [755, 557, 360, 176]}, "seebeck_coefficient_with_scattering_by_density_of_states_microvolt_per_K": {"300 K": [527, 330, 143, 11], "600 K": [620, 422, 227, 57], "900 K": [686, 488, 292, 115]}, "seebeck_coefficient_by_axis_microvolt_per_K": {"a": {"300 K": [581, 384, 196, 71], "600 K": [699, 501, 308, 152], "900 K": [783, 585, 389, 214]}, "c": {"300 K": [592, 395, 208, 72], "600 K": [691, 493, 297, 119], "900 K": [737, 539, 341, 149]}}, "conductivity_over_relaxation_time_1e18_per_ohm_m_s": {"300 K": [0.014, 0.14, 1.3, 9.5], "600 K": [0.0099, 0.099, 0.96, 7.4], "900 K": [0.0071, 0.07, 0.69, 5.8]}, "conductivity_over_relaxation_time_by_axis_1e18_per_ohm_m_s": {"a": {"300 K": [0.0079, 0.079, 0.74, 4.9], "600 K": [0.0055, 0.055, 0.53, 4.2], "900 K": [0.0042, 0.042, 0.42, 3.7]}, "c": {"300 K": [0.025, 0.25, 2.5, 19], "600 K": [0.019, 0.19, 1.8, 14], "900 K": [0.013, 0.13, 1.2, 10]}}, "fermi_level_below_the_valence_band_top_eV": {"300 K": [-0.11, -0.05, 0.02, 0.13], "600 K": [-0.29, -0.17, -0.05, 0.1], "900 K": [-0.51, -0.33, -0.15, 0.05]}, "conductivity_mass_in_electron_masses": {"300 K": [2.0, 2.1, 2.1, 3.0], "600 K": [2.8, 2.9, 2.9, 3.8], "900 K": [4.0, 4.0, 4.1, 4.9]}, "seebeck_mass_in_electron_masses": {"300 K": [2.1, 2.1, 2.1, 2.5], "600 K": [2.4, 2.4, 2.4, 2.5], "900 K": [2.5, 2.5, 2.5, 2.6]}, "highest_power_factor_over_relaxation_time_1e10_W_per_m_K2_s": {"300 K": 6.0, "600 K": 13, "900 K": 18}, "doping_at_that_power_factor_per_cm3": {"300 K": 3e+20, "600 K": 6e+20, "900 K": 1e+21}, "seebeck_coefficient_at_that_power_factor_microvolt_per_K": {"300 K": 138, "600 K": 164, "900 K": 176}, "gap_of_these_bands_eV": 4.43}, "ground_state": {"method": "r²SCAN", "program": "dft", "energy_above_hull_meV_per_atom": 2, "magnetic_order": "none"}, "notes_on_the_results": {"notes": ["The bands are r²SCAN's, corrected by a fit to HSE06's own levels at 39 k-points. Near the edges the fit misses a point that is left out of it by about 2 meV, on average.", "The bands have a gap of 4.43 eV, against a gap of 3.77 eV in r²SCAN with spin–orbit coupling.", "Within 0.3 eV of their top, the valence bands have maxima at Γ (one valley).", "The sums count the calculated bands' states within 1.2 eV of the band edges, with BoltzTraP2's limit on the Fermi function's argument (fd._FD_XMAX) set to 60. For the second set, our script finds the mean squared velocity at each energy in bins of 0.005 meV, on up to eight randomly shifted k-meshes.", "BoltzTraP2 interpolated the bands from 335 k-points that symmetry leaves distinct, and misses further points near the edges by about 1 meV. The crystal's lattice planes lie up to 8.0 Å apart, so each k-point near a band edge was put on a line of 16 across the zone, at right angles to those planes. As a check, the sums were repeated with lines of half as many, and with a Fourier series that is smoother from one line to the next, each time with other random shifts. That changes the given tables of Seebeck coefficients and conductivities by 1% or less, with a coefficient's size taken as at least 86 μV/K and at most 500.", "The highest power factor is sought among the dopings of 10¹⁷ to 10²¹ per cm³ that give the coefficient the carriers' own sign, and leave the Fermi level within 0.5 eV of the gap. At 900 K it is still rising at one of those limits."]}, "run_times": {"this_property": ["r²SCAN+SOC single point with band energies, 5 runs (12 atoms, 49 k-points): from 22 s (bands at 28 k-points) to 59 s (bands at 100 k-points) on 16 vCPUs, summing to 3.3 min.", "r²SCAN+SOC single point with band energies, 2 runs (12 atoms, 49 k-points): 22 s (bands at 4 k-points) and 25 s (bands at 5 k-points) on 4 vCPUs (AMD EPYC).", "Gaussian-process model of a hybrid's correction to the bands, 3 runs: 2 s each on 4 vCPUs (AMD EPYC), summing to 6 s.", "HSE06+SOC single point with band energies, 2 runs (12 atoms, 25 k-points, light settings): 3.2 min (bands at 19 k-points) and 3.2 min (bands at 15 k-points) on 16 vCPUs (AMD EPYC).", "BoltzTraP2, band interpolation and Boltzmann transport, 3 runs (12 atoms, 14 bands): from 31 s to 36 s (both of those: 335 irreducible k-points) on 4 vCPUs (AMD EPYC), summing to 98 s.", "BoltzTraP2, band interpolation and search for valleys (12 atoms, 14 bands, 142 irreducible k-points): 5 s on 4 vCPUs (AMD EPYC).", "Together these used 2.8 vCPU-hours."]}}